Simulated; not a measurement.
{"formula": "HfMn6Ga6", "space_group": "Imm2", "property": "relaxed structure and formation energy", "method": {"name": "r²SCAN", "program": "dft", "known_error": "On magnetic metals in our tests, it missed measured formation enthalpies by 0.08 eV per atom and volumes by 2% on average. Its competing phases and elements may have used any of our builds. Put on one zero, their energies agreed within 0.13 meV per atom in nine of ten, but about one magnetic run in fifty ended in another state."}, "notes": ["A learned potential took the relaxation's first steps, and DFT finished it. No distortion of lower symmetry was looked for, except any that an order of spins or orbitals brings, so the crystal may be unstable against one.", "The values with spin–orbit coupling rest on a further run, with no atom moved and the spins started along c. All the others leave it out.", "The hull is built from a list of measured and predicted phases of these elements, in the same method. Most of those were relaxed by a learned potential and then loosely by DFT, which in a few left the potential's cell as it was.", "In our tests the cohesive energies of 22 transition metals missed by 0.4 eV per atom on average, and a compound carries its elements' errors in proportion.", "The states at the Fermi level are averaged over about 0.1 eV.", "A label such as Mn1 counts that element's sites, in the structure's order.", "The formation energy is relative to hcp Hf, antiferromagnetic δ-Mn (lower in r²SCAN than its usual form) and α-Ga.", "r²SCAN can give a metal moments that are too large, or that the real one lacks, and can choose the wrong order.", "r²SCAN's large moments on Mn made several metals' volumes over 5% too large in our tests."], "values": {"formation_energy_eV_per_atom": -0.237, "energy_above_hull_meV_per_atom": 49, "cohesive_energy_eV_per_atom": 3.53, "band_gap_eV": 0.0, "states_at_fermi_level_per_eV_per_atom": 0.38, "unenhanced_sommerfeld_coefficient_mJ_per_K2_per_mol_of_atoms": 0.89, "density_g_per_cm3": 7.9, "volume_Å3_per_atom": 14.98, "magnetic_order": "antiferromagnetic", "kind_of_order_is_decided_in_this_method": true, "net_moment_μB_per_formula_unit": 0.0, "formation_energy_with_spin_orbit_eV_per_atom": -0.237, "band_gap_with_spin_orbit_eV": 0.0, "states_at_fermi_level_with_spin_orbit_per_eV_per_atom": 0.38, "dimensions_of_bonding": 3, "is_polar": true, "nearest_neighbours_Å": {"Mn–Mn": 2.51, "Mn–Ga": 2.55, "Hf–Ga": 2.88}, "neighbours": {"Hf": "8 Ga at 2.88 to 3.07 Å and 12 Mn at 3.28 to 3.39 Å", "Mn1": "4 Mn (2 at 2.51 and 2 at 2.64 Å), 6 Ga at 2.55 to 2.78 Å and 2 Hf at 3.29 and 3.35 Å [distorted icosahedron]", "Mn2": "4 Mn (1 at 2.51, 2 at 2.58 and 1 at 2.64 Å), 6 Ga at 2.59 to 2.73 Å and 2 Hf at 3.28 and 3.39 Å [distorted icosahedron]", "Ga1": "6 Mn at 2.63 to 2.78 Å, 5 Ga (1 at 2.70, 2 at 3.03 and 2 at 3.28 Å) and 1 Hf at 2.88 Å", "Ga2": "6 Mn (2 at 2.55, 2 at 2.59 and 2 at 2.60 Å), 2 Hf at 2.91 and 3.03 Å and 5 Ga at 2.91 to 3.28 Å", "Ga3": "6 Mn (2 at 2.57, 2 at 2.61 and 2 at 2.62 Å), 5 Ga at 2.79 to 3.16 Å and 1 Hf at 3.07 Å"}, "lowest_mixture_of_other_formulas": [{"formula": "MnGa", "space_group": "P4/mmm", "share_of_atoms": 0.513, "formation_energy_eV_per_atom": -0.236, "structure_is_from": "the Materials Project"}, {"formula": "Hf3Mn2Ga6", "space_group": "Pmmn", "share_of_atoms": 0.282, "formation_energy_eV_per_atom": -0.46, "structure_is_from": "the Materials Project"}, {"formula": "Mn3Ga", "space_group": "I4/mmm", "share_of_atoms": 0.205, "formation_energy_eV_per_atom": -0.172, "structure_is_from": "the Materials Project"}], "energy_above_that_mixture_meV_per_atom": 49}, "structure": {"cell": {"a": 8.464, "b": 8.907, "c": 5.165}, "sites": [["Hf", "2a", 0, 0, 0], ["Mn", "4c", 0.2465, 0, 0.4919], ["Mn", "8e", 0.2451, 0.2533, 0.2269], ["Ga", "4c", 0.3404, 0, 0.0075], ["Ga", "4d", 0, 0.1643, 0.4866], ["Ga", "4d", 0, 0.3434, 0.9574]], "relaxed_in": "r²SCAN", "before_relaxation": {"source": "a calculated one from the Open Quantum Materials Database", "space_group": "Immm", "cell": {"a": 5.03, "b": 8.393, "c": 8.559}, "sites": [["Hf", "2a", 0, 0, 0], ["Mn", "4h", 0, 0.258, 0.5], ["Mn", "8k", 0.25, 0.25, 0.25], ["Ga", "4g", 0, 0.3321, 0], ["Ga", "4i", 0, 0, 0.3421], ["Ga", "4j", 0.5, 0, 0.1758]]}}, "notes_on_the_results": {"notes": ["The crystal's relaxation began in space group Immm with 13 atoms in the primitive cell, and didn't keep that symmetry.", "Another structure of this formula, one built by analogy with a form of HfFe₆Ga₆, in space group Imm2 too but with its atoms arranged differently, lies 32 meV per atom above the crystal."]}, "run_times": {"relaxation_and_ground_state": ["The learned potential PET-OMat, first guess at the structure, which DFT may not use (13 atoms): 12 s on 4 vCPUs (AMD EPYC).", "r²SCAN single point, 2 runs (13 atoms, spin-polarised): 33 s (48 k-points) and 52 s (180 k-points, light settings) on 4 vCPUs (AMD EPYC).", "r²SCAN relaxation, 3 runs (spin-polarised): from 17 s (13 atoms, 180 k-points, 7 steps) to 1.9 min (26 atoms, 90 k-points, 8 steps) on 16 vCPUs (AMD EPYC), summing to 2.7 min.", "r²SCAN single point, 4 runs (13 atoms, 180 k-points, light settings): from 15 s to 37 s (spin-polarised) on 4 vCPUs (AMD EPYC), summing to 1.7 min.", "r²SCAN single point, 17 runs (spin-polarised): from 11 s (13 atoms, 180 k-points, light settings) to 40 s (26 atoms, 224 k-points) on 16 vCPUs (AMD EPYC), summing to 5.3 min.", "r²SCAN single point with band energies (26 atoms, 224 k-points, bands at 135 k-points, spin-polarised): 2.1 min on 16 vCPUs (AMD EPYC).", "r²SCAN single point with density of states (26 atoms, 54 k-points, 432-point k-mesh for the density of states, spin-polarised): 68 s on 16 vCPUs (AMD EPYC).", "r²SCAN+SOC single point with density of states (26 atoms, 54 k-points, 432-point k-mesh for the density of states): 2.9 min on 16 vCPUs (AMD EPYC).", "Together these used 4.0 vCPU-hours."]}}